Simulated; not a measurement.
{"formula": "Sr2SnSi", "space_group": "Amm2", "property": "orbital make-up of the electronic states", "method": {"name": "r²SCAN, with Löwdin's projections of the states", "program": "our DFT code", "known_error": "In our tests on 61 crystals, our DFT code and VASP agreed within 0.05 eV on a centre and 1 point on a share nine times in ten, but another choice of orbitals often changes a share by 10 to 60% of itself, and typically moves a centre by 0.1 eV, or by 0.3 for an early metal's d and 0.7 for a metal's p."}, "notes": ["Our DFT code projects the states on free atoms' orbitals, made orthogonal by Löwdin's method, and our own script averages over energy, so counts and shares are approximate.", "A shell's centre is the mean energy of the middle 80% of its filled states, over all its element's atoms, and its marks are the means around their 10% and 90% points. Its count includes its share of the bonds, so a formally empty shell has one too.", "Energies are from the Fermi level, and states are counted down to −17 eV. A shell may have gaps between its marks, so its centre is a mean and needn't be a level. Weight in a distant band can pull a mark far out, and the centre too.", "Densities of states are of both spins, and are converged to about 5%, except beside narrow peaks and in dips. Those at the Fermi level are averaged over about 0.1 eV, so beside a steep edge they take in its tail.", "The rest of the states lies in shells that aren't named, such as most elements' outer s, or in no orbital, as between the atoms. Most metals' empty p shells aren't projected on, so their neighbours' counts and shares take in part of that weight.", "The empty d shell of Sr is projected on for the shares, and not for the counts.", "The d shell of Sr is wide enough to take in part of the neighbours' states, so its weight at the Fermi level can be too high.", "These states are calculated without spin–orbit coupling, which would split Sn 5p."], "values": {"filled_shells": {"Sn 5s": {"electrons_per_atom": 1.6, "centre_eV": -7.63, "lower_mark_eV": -9.5, "upper_mark_eV": -4.6}, "Sn 5p": {"electrons_per_atom": 3.6, "centre_eV": -2.38, "lower_mark_eV": -5.5, "upper_mark_eV": -1.0}, "Si 3p": {"electrons_per_atom": 3.6, "centre_eV": -2.26, "lower_mark_eV": -5.0, "upper_mark_eV": -1.0}}, "states_at_the_fermi_level_per_eV_per_atom": 0.32, "mean_states_per_eV_per_atom_in_ranges_from_the_fermi_level": {"−1.5 to 0 eV": 0.34, "−0.3 to 0 eV": 0.26, "0 to 0.3 eV": 0.49, "0 to 1.5 eV": 0.59}, "shares_at_the_fermi_level_percent": {"Sr 4d": 58, "Si 3p": 15, "Sn 5p": 13, "Sn 5s": 2, "the rest": 12}, "states_at_the_fermi_level_per_eV_per_atom_of_its_element": {"Sr 4d": 0.38, "Sn 5s": 0.026, "Sn 5p": 0.17, "Si 3p": 0.19}}, "structure": {"cell": {"a": 4.305, "b": 4.979, "c": 11.707}, "sites": [["Sr", "2a", 0, 0, 0], ["Sr", "2b", 0.5, 0, 0.2753], ["Sn", "2a", 0, 0, 0.705], ["Si", "2b", 0.5, 0, 0.5605]], "relaxed_in": "r²SCAN", "starting_structure": "a calculated one from the Open Quantum Materials Database"}, "ground_state": {"method": "r²SCAN", "program": "our DFT code", "energy_above_hull_meV_per_atom": 41, "magnetic_order": "none"}, "notes_on_the_results": {"notes": ["Within 1.5 eV of the Fermi level the density of states, per eV and atom and averaged over about 0.1 eV, is highest (0.69) at +0.40 eV. Within 1.5 eV of the Fermi level it is lowest (0.17) at −0.40 eV."]}, "run_times": {"this_property": ["Our DFT code, r²SCAN single point with density of states, 2 runs (4 atoms, 8×8×8 k-mesh, 2,940-point k-mesh for the density of states): 15 to 18 s each on 16 vCPUs (AMD EPYC).", "Of these, the runs added for the analysis of the shells (methods run: r²SCAN) used 4.0 vCPU-minutes.", "Of these, the runs added for the analysis of the Fermi level (methods run: r²SCAN) used 4.8 vCPU-minutes.", "A calculation may also rest on runs that weren't added for it."]}}